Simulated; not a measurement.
{"formula": "Bi6WO12", "space_group": "R-3", "property": "Seebeck coefficient against doping and temperature", "of": {"carriers": "electrons"}, "method": {"name": "Boltzmann equation at a constant relaxation time, on HSE06's bands with spin–orbit coupling, as our own script fitted them to its levels and r²SCAN's", "program": "The DFT code and BoltzTraP2 26.3.1"}, "notes": ["BoltzTraP2 interpolated the bands from 119 k-points that symmetry leaves distinct, and misses further points near the edges by about 1 meV.", "Each mass is that of one parabolic band with as many electrons and the same conductivity or Seebeck coefficient.", "The values without an axis are for grains of all orientations side by side.", "While one sign of carrier conducts, the coefficient depends on how the relaxation time changes with energy, and not on its length. The second set of values has scattering in proportion to the density of states, which in doped crystals missed measurements by more, nearly always falling short, and sometimes had the wrong sign.", "Doping only moves the Fermi level in the static crystal's bands, which is crude at 10²¹ per cm³. Phonon drag and polarons are left out, and whether the crystal can be so doped or so heated isn't calculated.", "The remaining notes are on the crystal's structure and ground state.", "With spin–orbit coupling a gap in r²SCAN is usually too narrow, so it needn't be nearer the real one than the gap without."], "caution": "Some of these results are doubtful; see the notes after them.", "values": {"net_doping_per_cm3": [1e+18, 1e+19, 1e+20, 1e+21], "seebeck_coefficient_microvolt_per_K": {"300 K": [-477, -283, -121, -65], "600 K": [-600, -404, -223, -103], "900 K": [-678, -480, -289, -128]}, "seebeck_coefficient_with_scattering_by_density_of_states_microvolt_per_K": {"300 K": [-411, -219, -59, 11], "600 K": [-509, -312, -128, -20], "900 K": [-579, -382, -191, -58]}, "seebeck_coefficient_by_axis_microvolt_per_K": {"a": {"300 K": [-471, -277, -116, -98], "600 K": [-615, -420, -245, -139], "900 K": [-709, -511, -322, -159]}, "c": {"300 K": [-482, -288, -124, -32], "600 K": [-589, -392, -207, -61], "900 K": [-649, -451, -258, -84]}}, "conductivity_over_relaxation_time_1e18_per_ohm_m_s": {"300 K": [0.032, 0.32, 2.8, 17], "600 K": [0.025, 0.25, 2.3, 16], "900 K": [0.019, 0.19, 1.8, 14]}, "conductivity_over_relaxation_time_by_axis_1e18_per_ohm_m_s": {"a": {"300 K": [0.021, 0.2, 1.7, 13], "600 K": [0.016, 0.16, 1.5, 13], "900 K": [0.014, 0.14, 1.3, 12]}, "c": {"300 K": [0.056, 0.56, 5.1, 26], "600 K": [0.043, 0.43, 3.9, 22], "900 K": [0.03, 0.3, 2.8, 17]}}, "fermi_level_above_the_conduction_band_bottom_eV": {"300 K": [-0.08, -0.02, 0.07, 0.24], "600 K": [-0.23, -0.1, 0.03, 0.21], "900 K": [-0.41, -0.23, -0.04, 0.18]}, "conductivity_mass_in_electron_masses": {"300 K": [0.87, 0.88, 0.99, 1.6], "600 K": [1.1, 1.1, 1.2, 1.8], "900 K": [1.5, 1.5, 1.5, 2.0]}, "seebeck_mass_in_electron_masses": {"300 K": [0.88, 0.89, 0.98, 2.2], "600 K": [1.1, 1.2, 1.3, 1.9], "900 K": [1.4, 1.4, 1.4, 1.6]}, "highest_power_factor_over_relaxation_time_1e10_W_per_m_K2_s": {"300 K": 7.2, "600 K": 17, "900 K": 24}, "doping_at_that_power_factor_per_cm3": {"300 K": 1e+21, "600 K": 8e+20, "900 K": 7e+20}, "seebeck_coefficient_at_that_power_factor_microvolt_per_K": {"300 K": -65, "600 K": -112, "900 K": -155}, "with_a_coefficient_of_at_least_100_microvolt_per_K": {"highest_power_factor_over_relaxation_time_1e10_W_per_m_K2_s": {"300 K": 4.1}, "doping_at_that_power_factor_per_cm3": {"300 K": 1e+20}, "seebeck_coefficient_at_that_power_factor_microvolt_per_K": {"300 K": -103}}, "gap_of_these_bands_eV": 2.83}, "structure": {"cell": {"a": 10.446, "c": 9.353}, "sites": [["Bi", "18f", 0.0466, 0.2374, 0.6599], ["W", "3a", 0, 0, 0], ["O", "18f", 0.0409, 0.1686, 0.8835], ["O", "18f", 0.0393, 0.1994, 0.3861]], "relaxed_in": "r²SCAN", "starting_structure": "a calculated one from the Alexandria database"}, "ground_state": {"method": "r²SCAN", "program": "dft", "energy_above_hull_meV_per_atom": 13, "magnetic_order": "none"}, "notes_on_the_results": {"notes": ["The bands are r²SCAN's, corrected by a fit to HSE06's own levels at 36 k-points. Near the edges the fit misses a point that is left out of it by about 4 meV, on average.", "The bands have a gap of 2.83 eV, against a gap of 2.18 eV in r²SCAN with spin–orbit coupling.", "Within 0.3 eV of their bottom, the conduction bands have minima at Γ (one valley).", "The highest power factor is sought among the dopings of 10¹⁷ to 10²¹ per cm³ that give the coefficient the carriers' own sign, and leave the Fermi level within 0.5 eV of the gap. At 300 K it is still rising at one of those limits. At 300 K its coefficient is under 100 μV/K in size, so the carriers' own conduction of heat would leave a poor thermoelectric.", "The remaining notes are on the crystal's structure and ground state.", "Without spin–orbit coupling, a wide gap in r²SCAN of an oxide of Bi is typically within about 10% of the measured edge of absorption."], "on_the_method": {"known_error": "In our only tests with gaps over 1 eV in r²SCAN, on three oxides and TiCoSb, whose gaps reach 2.2 eV, it fell short of all 14 measured coefficients, typically by a third."}}, "run_times": {"this_property": ["r²SCAN+SOC single point with band energies, 6 runs (19 atoms, 54 k-points): from 13 s (bands at 4 k-points) to 42 s (bands at 56 k-points) on 16 vCPUs (AMD EPYC), summing to 2.6 min.", "Gaussian-process model of a hybrid's correction to the bands, 3 runs: 1 to 2 s each on 4 vCPUs, summing to 4 s.", "HSE06+SOC single point with band energies, 5 runs (19 atoms, 3×3×3 k-mesh, bands at 6 k-points, light settings): 1.8 to 2.9 min each on 32 vCPUs (AMD EPYC), summing to 11 min.", "BoltzTraP2, band interpolation and Boltzmann transport (19 atoms, 9 bands, 119 irreducible k-points): 3 s on 4 vCPUs (AMD EPYC).", "BoltzTraP2, band interpolation and search for valleys (19 atoms, 9 bands, 119 irreducible k-points): 2 s on 4 vCPUs (AMD EPYC).", "Together these used 6.4 vCPU-hours."]}}